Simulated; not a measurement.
{"film": "hydrogenated amorphous silicon carbonitride (SiCN:H) with 21% H", "guest": "Re", "charge": "0", "method": "Plane-wave PAW DFT in our DFT code, at Γ, in fixed periodic cells with one added atom of the guest. Many starts were proposed by a learned potential, and r²SCAN found every structure here, with a cutoff of 330 eV, coarse grids and a held total spin. Energies are single points at those structures, with a free spin and the program's search for lower electronic states, in r²SCAN, r²SCAN+rVV10 and PBEsol at 570 eV, and in HSE06 and DD-PBE0 at 510 eV. (The cutoffs are smooth, and the program's warnings quote their upper ends, 10% higher.) Another method may prefer another site, spin or path than r²SCAN's. DD-PBE0 is PBE0 with 1/ε∞ of exact exchange, here 0.23. A full shell with a wide gap was tested for a magnetic state only in r²SCAN. There is no spin–orbit coupling, and no thermal or zero-point term. A cell's highest filled and lowest empty Kohn–Sham levels are given where they lie at the guest, shifted for its images, which can put them outside the gap.", "cells": "The film is modelled by 5 periodic cells, with no surface, which were chosen from 12 for a low energy and a wide gap. Each was built from chosen groups, with no dangling bond, by Wooten, Winer and Weaire's bond switching on our own rough springs, at a chosen 2.35 g/cm³, so its chemistry is assumed, and a deposited film has more defects. The learned potential PET-MAD-S 1.6 then relaxed each, with or without a brief anneal, and kept whichever of 60 or more local disturbances lowered it, and r²SCAN+rVV10 relaxed it to zero stress. This record uses 2 of them. Once relaxed, the first has one twofold N.", "check_against_measurements": "This film and charge haven't been checked. In the method's main check, which it missed, singly charged ions' barriers in SiO₂ and As₂Se₃ were about a quarter too low. Six looser comparisons were from 56% too low to 31% too high, and four disputed or doubtful measurements were missed by factors of 2 to 9.", "known_errors": "Cells' barriers scatter by a median 21% of their mean. A missed chain leaves a barrier too high, and a missed site too low. Searched twice as hard from another seed, 11 barriers under 2.8 eV moved by a mean of 7% (37% at worst). Higher ones are usually too high: 11 moved by a mean of 12% (39% at worst), mostly downwards. The RPA, at r²SCAN's structures, differed from 113 full shells' barriers by a mean of 4%, and VASP's r²SCAN from 14 barriers by 1%. In cells four times as large, 9 barriers at charge +1 moved by a mean of 1.4%, and 3 other saddles weren't found again. Real films have rarer and deeper traps, and other defects, than a few small cells do.", "film_alone": {"atoms_in_a_cell": {"Si": 46, "N": 32, "C": 26, "H": 28}, "density_g_per_cm3": 2.51, "r²SCAN_permittivity_at_Γ_as_a_median_of_three_cells": {"static": 7.48, "optical": 4.29}, "gap_at_Γ_eV": {"r²SCAN": 3.16, "r²SCAN+rVV10": 3.14, "PBEsol": 2.68, "HSE06": 3.91, "DD-PBE0": 4.5}, "flaws_summed_over_these_cells": {"N with 2 bonds": 1, "C with 5 bonds": 1, "Si with 5 bonds": 1, "N with 4 bonds": 1}}, "definitions": "A cell's barrier is the highest top on the lowest chain of hops found that takes the guest from its lowest site to a site at least 10 Å away, and counts from the lowest site. The search, in r²SCAN, pulled the guest from the low sites in many directions, ran elastic bands between some of them, converged the saddles that mattered, and relaxed to both sides of each. The other methods were run only at the first site and r²SCAN's one or two highest tops, so they can miss their own highest. It's that atom's own barrier, with no field and no other defect. The charge is the whole cell's, and the barrier has no correction for its images. The film's strain energy is that of its atoms as they stand, with the guest taken away, over the untouched film. Its lasting change compares the last site with the first, each emptied and relaxed. Two of the film's atoms count as bonded up to 0.33 Å over their covalent radii's sum, unless both are Si, Ge, B or P and they share two or more N, O or C neighbours. A bond is listed as broken or made only if their distance also changes by over 0.5 Å, and a metal's contacts with metals, Si or Ge aren't listed.", "this_charge's_mean_energy_over_the_stablest_at_mid-gap_eV": {"r²SCAN": 0.0, "HSE06": 0.0}, "methods_spread_percent_of_r²SCAN's": 6, "methods_agree_on_the_cells'_order": true, "by_cell": {"cell 1": {"search": "630 pulls (268 of them drawing together atoms of the film that had lost a bond) and 24 bands met 370 sites and 32 converged saddles, in 31,053 force calls, of which the last 8,268 gained little or nothing.", "r²SCAN": {"lowest_site": {"film's_bonds_changed": {"broken": {"Si–N": 4, "Si–H": 1, "Si–C": 2, "C–H": 1}, "made": {"Si–H": 1, "Si–C": 1, "Si–N": 3}}, "neighbours_Å": "H 1.64, N 1.81, C 2.11, N 2.28, Si 2.42, Si 2.49", "guest's_Bader_charge_e": 0.71, "cell's_moment_μB": 1.0, "guest's_Hirshfeld_moment_μB": 0.6, "highest_filled_level": {"over_the_film's_valence_edge_eV": 0.55, "share_on_the_guest": 0.39}, "lowest_empty_level": {"over_the_film's_valence_edge_eV": 1.83, "share_on_the_guest": 0.44}, "film's_strain_energy_eV": 5.53, "atoms_within_3.6_Å_of_the_guest_xyz": "H -0.83 1.25 0.65; N 0.44 -1.15 1.33; C -1.93 -0.50 -0.69; N 0.15 1.56 -1.66; Si 1.19 2.03 0.55; Si 2.05 -0.84 -1.14; H -2.43 -0.88 0.21; Si -1.02 -1.72 -1.78; Si 1.04 -0.16 2.56; C 0.88 -2.26 -1.83; C 1.74 1.54 2.32; H -1.30 -0.17 3.05; Si 1.71 1.91 -2.15; N -0.83 -0.72 -3.20; H -1.86 2.42 1.62; C 2.11 0.11 -2.75; N 2.55 2.38 -0.51; Si -1.09 2.51 -2.24"}, "highest_top": {"distance_from_the_lowest_site_Å": 9.6, "film's_bonds_changed_since_then": {"broken": {"Si–H": 1, "Si–C": 1, "Si–N": 3}, "made": {"Si–N": 4, "Si–C": 1, "C–H": 1}}, "neighbours_Å": "H 1.59, H 1.79, H 1.82, N 2.18, Si 2.34, C 2.40, Si 2.52", "guest's_Bader_charge_e": -0.03, "cell's_moment_μB": 1.0, "guest's_Hirshfeld_moment_μB": 0.36, "highest_filled_level": {"over_the_film's_valence_edge_eV": 1.14, "share_on_the_guest": 0.25}, "lowest_empty_level": {"over_the_film's_valence_edge_eV": 1.8, "share_on_the_guest": 0.25}, "film's_strain_energy_eV": 2.98, "atoms_within_3.6_Å_of_the_guest_xyz": "H 0.04 0.48 -1.52; H -1.42 0.68 -0.85; H 1.07 -0.85 1.19; N -0.39 -1.71 -1.30; Si 1.48 0.73 1.63; C -2.27 -0.03 -0.45; Si -0.16 2.33 -0.20; C 1.67 1.73 -0.09; H 2.13 -1.19 -0.40; Si -1.94 -1.16 1.11; Si 0.97 -1.16 -2.37; Si -1.94 -1.16 -1.97; N -1.30 -0.59 2.79; N 0.52 1.52 2.73; C 2.40 -1.71 -1.33; N -0.70 2.63 -1.79; Si -0.49 -3.31 -0.58; C 1.29 0.57 -3.12; Si -0.31 1.57 -3.15; Si 2.53 1.47 -2.02"}, "hops": [{"top_eV": 2.16, "top_is": "the highest point of a pull or a band, as no saddle converged", "neighbours_at_the_top_Å": "H 1.66, C 1.83, H 1.88, N 2.08, N 2.44, Si 2.56, Si 2.79", "next_site_eV": 0.44, "neighbours_there_Å": "H 1.64, C 1.83, H 1.94, N 1.98, Si 2.36", "guest_moves_Å": 1.2, "film's_largest_move_Å": 3.4, "lesser_sites_passed": 1}, {"top_eV": 3.89, "neighbours_at_the_top_Å": "N 1.83, H 2.12, Si 2.41, C 2.86", "next_site_eV": 1.87, "neighbours_there_Å": "H 1.69, N 2.23, N 2.35, Si 2.37, Si 2.39, N 2.39, N 2.40", "guest_moves_Å": 3.6, "film's_largest_move_Å": 2.8, "lesser_sites_passed": 8}, {"top_eV": 3.15, "neighbours_at_the_top_Å": "N 2.14, Si 2.21, N 2.22, N 2.29, C 2.44, N 2.52", "next_site_eV": 0.39, "neighbours_there_Å": "N 2.01, N 2.24, N 2.30, Si 2.31, N 2.32, Si 2.38", "guest_moves_Å": 2.8, "film's_largest_move_Å": 1.9, "lesser_sites_passed": 10}, {"top_eV": 2.6, "top_is": "the highest point of a pull or a band, as no saddle converged", "neighbours_at_the_top_Å": "N 2.06, N 2.16, Si 2.35, C 2.41, Si 2.41, Si 2.49, N 2.60", "next_site_eV": 0.7, "neighbours_there_Å": "H 1.64, C 2.28, Si 2.28, Si 2.29, N 2.33, N 2.33, Si 2.37, N 2.53", "guest_moves_Å": 1.6, "film's_largest_move_Å": 1.5, "lesser_sites_passed": 1}, {"top_eV": 3.55, "neighbours_at_the_top_Å": "H 1.61, N 2.15, N 2.24, C 2.32, Si 2.35, Si 2.45, Si 2.63, C 2.73, Si 2.74", "next_site_eV": 2.17, "neighbours_there_Å": "H 1.66, H 1.69, H 1.83, N 2.26, N 2.27, Si 2.34", "guest_moves_Å": 4.1, "film's_largest_move_Å": 3.4, "lesser_sites_passed": 5}, {"neighbours_at_the_top_Å": "H 1.59, H 1.79, H 1.82, N 2.18, Si 2.34, C 2.40, Si 2.52", "next_site_eV": 3.42, "neighbours_there_Å": "H 1.64, H 1.66, H 1.69, N 2.15, H 2.18, Si 2.23, C 2.31, C 2.34", "guest_moves_Å": 1.4, "film's_largest_move_Å": 1.2, "lesser_sites_passed": 1}], "film's_bonds_changed_at_the_end": {"broken": {"Si–H": 2, "Si–C": 1, "Si–N": 3, "C–H": 1}, "made": {"Si–N": 4, "Si–C": 1, "C–H": 1}}, "lasting_change_in_the_film_eV": 0.78}}, "cell 2": {"search": "11 paths that a learned potential proposed, 343 pulls (140 of them drawing together atoms of the film that had lost a bond) and 14 bands met 224 sites and 53 converged saddles, in 19,253 force calls, of which the last 7,824 gained little or nothing.", "r²SCAN": {"lowest_site": {"film's_bonds_changed": {"broken": {"Si–N": 2, "Si–C": 1, "Si–H": 1}}, "neighbours_Å": "H 1.68, N 2.15, N 2.23, Si 2.36, Si 2.38, Si 2.39, C 2.41", "guest's_Bader_charge_e": 0.07, "cell's_moment_μB": 1.0, "guest's_Hirshfeld_moment_μB": 0.81, "highest_filled_level": {"over_the_film's_valence_edge_eV": 0.33, "share_on_the_guest": 0.25}, "lowest_empty_level": {"over_the_film's_valence_edge_eV": 1.57, "share_on_the_guest": 0.57}, "film's_strain_energy_eV": 4.57, "atoms_within_3.6_Å_of_the_guest_xyz": "H 0.09 1.58 0.58; N -1.10 -0.52 -1.77; N 0.22 -2.22 0.07; Si -1.03 -0.62 2.03; Si 2.37 0.23 -0.09; Si -0.77 1.16 -1.94; C 1.84 -0.44 1.49; N 2.36 -1.09 -1.25; Si 1.12 -2.13 1.65; N 0.91 1.09 -2.61; H -1.83 2.09 1.37; N -2.36 -1.68 1.29; Si 1.45 -2.60 -1.16; Si 1.59 -0.58 -2.74; Si -1.51 -2.83 0.26; H -2.90 1.48 0.13; H 0.46 1.25 3.01; Si -1.12 -2.08 -2.53; C -0.12 -2.02 2.92"}, "highest_top": {"distance_from_the_lowest_site_Å": 7.7, "film's_bonds_changed_since_then": {"broken": {"Si–N": 1, "C–H": 1}, "made": {"Si–N": 2, "Si–C": 1, "Si–H": 1}}, "neighbours_Å": "H 1.69, N 2.02, N 2.23, Si 2.29, C 2.42, C 2.56, N 2.70", "guest's_Bader_charge_e": 0.59, "cell's_moment_μB": 1.0, "guest's_Hirshfeld_moment_μB": 0.71, "highest_filled_level": {"over_the_film's_valence_edge_eV": 0.77, "share_on_the_guest": 0.37}, "lowest_empty_level": {"over_the_film's_valence_edge_eV": 1.78, "share_on_the_guest": 0.56}, "film's_strain_energy_eV": 6.8, "atoms_within_3.6_Å_of_the_guest_xyz": "H -0.72 1.44 0.50; N -0.51 -1.83 0.69; N 0.84 1.31 -1.59; Si -0.53 0.09 2.22; C 1.29 -1.57 -1.32; H 1.13 1.96 -0.86; C 1.30 -0.58 2.13; Si 1.99 0.01 -1.81; N -2.48 -0.40 -1.00; Si -1.85 -1.96 -0.34; Si 0.85 -2.46 1.53; Si -0.06 -1.90 -2.50; Si 2.69 0.80 1.44; C 3.20 0.49 -0.45; H -0.51 1.31 3.07; C -0.91 -0.47 -3.31; H -0.79 3.23 -1.19; N -1.85 -0.88 2.88; N -1.34 -2.78 -1.76; Si -2.36 0.45 -2.63"}, "hops": [{"top_eV": 4.08, "neighbours_at_the_top_Å": "H 1.66, H 1.70, H 1.99, C 2.16, Si 2.22, N 2.38, N 2.48", "next_site_eV": 2.78, "neighbours_there_Å": "H 1.69, C 2.10, C 2.13, C 2.16, Si 2.41, Si 2.50", "guest_moves_Å": 4.0, "film's_largest_move_Å": 2.6, "lesser_sites_passed": 9}, {"top_eV": 4.35, "neighbours_at_the_top_Å": "N 2.01, H 2.08, C 2.10, H 2.10, Si 2.23, Si 2.47", "next_site_eV": 2.23, "neighbours_there_Å": "N 1.97, C 2.12, Si 2.15, C 2.27, Si 2.46", "guest_moves_Å": 2.4, "film's_largest_move_Å": 2.3, "lesser_sites_passed": 4}, {"top_eV": 4.49, "neighbours_at_the_top_Å": "H 1.91, C 1.92, N 2.08, H 2.21, Si 2.30, Si 2.40, Si 2.47", "next_site_eV": 2.41, "neighbours_there_Å": "H 1.61, N 1.97, H 2.05, H 2.19, C 2.21, C 2.31, Si 2.35, Si 2.59", "guest_moves_Å": 0.4, "film's_largest_move_Å": 2.7, "lesser_sites_passed": 1}, {"top_eV": 4.74, "neighbours_at_the_top_Å": "H 1.72, C 1.92, N 2.06, Si 2.25, H 2.27, C 2.43", "next_site_eV": 2.65, "neighbours_there_Å": "H 1.62, C 2.10, C 2.18, N 2.23, C 2.25, Si 2.32, Si 2.51, Si 2.56", "guest_moves_Å": 2.7, "film's_largest_move_Å": 3.5, "lesser_sites_passed": 1}, {"top_eV": 5.0, "neighbours_at_the_top_Å": "H 1.69, N 2.02, N 2.23, Si 2.29, C 2.42, C 2.56, N 2.70", "next_site_eV": 2.61, "neighbours_there_Å": "H 1.64, H 1.99, N 2.00, N 2.24, Si 2.26, C 2.33, N 2.33", "guest_moves_Å": 3.0, "film's_largest_move_Å": 3.1, "lesser_sites_passed": 2}, {"top_eV": 4.1, "neighbours_at_the_top_Å": "H 1.69, H 1.88, N 1.93, N 2.08, Si 2.52", "next_site_eV": 3.95, "neighbours_there_Å": "H 1.62, H 1.65, N 2.00, N 2.32, C 2.46", "guest_moves_Å": 1.8, "film's_largest_move_Å": 1.2, "lesser_sites_passed": 1}], "film's_bonds_changed_at_the_end": {"broken": {"Si–H": 1, "Si–N": 1, "C–H": 1}, "made": {"Si–N": 2, "Si–C": 2, "Si–H": 1}}, "lasting_change_in_the_film_eV": 1.12}}}, "doubts": ["Some of these results are doubtful; see the notes after them."], "notes_on_the_results": {"doubts": ["At the lowest site in cell 1, the guest binds to or undoes a flaw of the cell's own (C with 5 bonds, N with 2 bonds), which may hold some of the charge, and may be rarer in a real film.", "At the lowest site in cell 2, the guest binds to or undoes a flaw of the cell's own (N with 4 bonds, Si with 5 bonds), which may hold some of the charge, and may be rarer in a real film.", "In cell 2 the guest leaves the film damaged, so a lower way probably exists, which may be a collective one."]}, "run_times": ["further relaxations at one charge, in r²SCAN at the searches' cutoff, in our DFT code, 2 runs (133 atoms): 135 to 143 s each on one H100.", "a stretch of the search for hops, in r²SCAN at the searches' cutoff, in our DFT code, 5 runs (133 atoms): 681 to 4,225 s each on one H100.", "searches for saddles and their ends with a learned potential, and not DFT, 4 runs (133 atoms): 583 to 695 s each on one shared H100.", "bands that could complete a lower chain, in r²SCAN at the searches' cutoff, in our DFT code, 2 runs (133 atoms): 212 to 226 s each on one H100.", "single points in r²SCAN, with the search for lower states, in our DFT code, 8 runs (132 to 133 atoms): 178 to 626 s each on 8 vCPUs (AMD EPYC 9755).", "single points in r²SCAN, then r²SCAN+rVV10, then PBEsol, with the search for lower states, in our DFT code, 5 runs (133 atoms): 253 to 409 s each on 8 vCPUs (AMD EPYC 9755).", "single points in HSE06, then DD-PBE0, with the search for lower states, in our DFT code, 5 runs (133 atoms): 23 to 53 s each on one H100.", "relaxations of the film with the guest taken out, in r²SCAN at the searches' cutoff, in our DFT code, 2 runs (132 atoms): 281 to 540 s each on 4 vCPUs (AMD EPYC 9755).", "saddles from proposed paths, in r²SCAN at the searches' cutoff, in our DFT code (133 atoms): 801 s on one H100."]}